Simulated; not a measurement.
{"formula": "Sr4RhSb", "space_group": "C2/c", "property": "Bader charges", "method": {"name": "r²SCAN, with Bader's analysis of the density", "program": "our DFT code", "known_error": "In our tests on over 100 crystals, our DFT code's and VASP's mean charges of an element differed by 0.01 e in the median, and by about 0.3 e at most, in perchlorates, where our DFT code's match a calculation with all the electrons."}, "notes": ["A Bader charge is not an oxidation state: in a salt it's usually smaller, and in an alloy it also counts how the atoms share the space.", "Our own script averages the atoms' charges, and gives any maximum of the density on a bond between two like atoms of a non-metal or metalloid to those atoms.", "The values leave out spin–orbit coupling."], "caution": "Some of these results are doubtful; see the notes after them.", "structure": {"cell": {"a": 9.988, "b": 14.675, "c": 6.984, "beta": 121.51}, "sites": [["Sr", "8f", 0.117, 0.1725, 0.0854], ["Sr", "8f", 0.2198, 0.4423, 0.2957], ["Rh", "4e", 0, 0.0005, 0.25], ["Sb", "4e", 0, 0.6329, 0.25]], "relaxed_in": "r²SCAN", "starting_structure": "a calculated one from the Alexandria database"}, "values": {"mean_charges_e": null}, "ground_state": {"method": "r²SCAN", "program": "our DFT code", "energy_above_hull_meV_per_atom": 57, "magnetic_order": "ferromagnetic", "kind_of_order_is_decided_in_this_method": false}, "notes_on_the_results": {"notes": ["A run for this analysis departs from the ground state's: a moment differs by 0.18 μB. So one of the two isn't converged, or they are in different states. For that reason its figures, which follow, don't count as the crystal's values.", "Bader charges, in e, as each element's mean: Sr +1.13, Rh −2.33 and Sb −2.19.", "The atoms' regions have mean volumes, in Å³, of: Sr 27.2, Rh 47.1 and Sb 62.3.", "The remaining notes are on the crystal's structure and ground state.", "DFT often gives a metal weak moments that the real one lacks, so this one's may not be real."]}, "run_times": {"this_property": ["Our DFT code, r²SCAN single point with Bader charges, 2 runs (12 atoms, 245 k-points, spin-polarised): 2.0 to 2.1 min each on 16 vCPUs (AMD EPYC)."]}}